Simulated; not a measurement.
{"formula": "Sn2Ta2O7", "space_group": "Fd-3m", "property": "an insulator's gap by self-consistent GW, with excitons in the screening", "method": {"name": "QSGW with the vertex, starting from the crystal as relaxed in r²SCAN", "program": "VASP 6.6.1; our DFT code", "as_run": ["QSGW with the vertex, by VASP on top of our DFT code's G₀W₀, on the structure that r²SCAN relaxed in our DFT code, without spin–orbit coupling or phonons. Starting from HSE06, the levels and orbitals are iterated in both G and the screening, first plainly and then with the attraction between electrons and holes in the screening."], "by_quantity": ["band gap, least direct gap: QSGW with the vertex"], "in_general": "Quasiparticle self-consistent GW, with a vertex that adds the attraction between electrons and holes to its screening, and so removes most of plain QSGW's excess. A like method missed measured gaps by 0.3 eV on average over 101 crystals (Großmann and colleagues, 2025). Spin–orbit coupling and phonons, which both narrow gaps, are left out. Our DFT code calculates the first step and VASP the further cycles. Our own scripts extrapolate the first step in plane waves and k-points, add the cycles' change, corrected for their coarse mesh, and interpolate onto denser bands.", "caveats": ["The vertex's step is from 4 k-points, with 80 filled bands and 31 empty ones. The numerical error is about ±0.24 eV, its largest part from the vertex's bands and cycles."]}, "notes": ["QSGW with the vertex, by VASP on top of our DFT code's G₀W₀, on the structure that r²SCAN relaxed in our DFT code, without spin–orbit coupling or phonons. Starting from HSE06, the levels and orbitals are iterated in both G and the screening, first plainly and then with the attraction between electrons and holes in the screening.", "The attraction between electrons and holes makes the electrons screen more strongly, and that is what narrows the gap."], "structure": {"origin_choice": 2, "cell": {"a": 10.629}, "sites": [["Sn", "16c", 0, 0, 0], ["Ta", "16d", 0.5, 0.5, 0.5], ["O", "8a", 0.125, 0.125, 0.125], ["O", "48f", 0.4377, 0.125, 0.125]], "relaxed_in": "r²SCAN", "starting_structure": "a calculated one from the Materials Project"}, "values": {"band_gap_by_QSGW_with_the_vertex_in_eV": 3.01, "least_direct_gap_by_QSGW_with_the_vertex_in_eV": 3.2}, "notes_on_the_results": {"notes": ["Band gap by QSGW with the vertex: 3.01 eV, indirect, from L to Γ. The least direct gap is 3.20 eV, at X.", "Between the two edge states HSE06 gives a gap of 2.31 eV, one step of GW from it gives 2.82, QSGW gives 3.19 and QSGW with the vertex gives 3.01.", "Spin–orbit coupling narrows r²SCAN's gap by 0.05 eV, which isn't included."], "on_the_method": {"uncertainty_of_the_calculation": {"band gap": "0.24 eV"}}}, "run_times": {"this_calculation": ["Our DFT code, G₀W₀@HSE06 quasiparticle energies with their ground state, 2 runs (22 atoms, 778 bands, 100 eV screening cutoff): 44 s (2×2×2 k-mesh) and 55 s (16 k-points) on 4 vCPUs (AMD EPYC).", "Our DFT code, G₀W₀@HSE06 quasiparticle energies with their ground state (22 atoms, 32 k-points, 778 bands, 100 eV screening cutoff): 49 s on 16 vCPUs (AMD EPYC).", "Our DFT code, G₀W₀@r²SCAN quasiparticle energies with their ground state, 3 runs (22 atoms, 1 k-point): from 8 s (778 bands, 100 eV screening cutoff) to 52 s (1,585 bands, 165 eV screening cutoff) on 4 vCPUs, summing to 76 s.", "Our DFT code, G₀W₀@r²SCAN quasiparticle energies with their ground state (22 atoms, 1 k-point, 2,998 bands, 260 eV screening cutoff): 24 s on 16 vCPUs (AMD EPYC).", "Our DFT code, r²SCAN single point with band energies, 2 runs (22 atoms, 3×3×3 k-mesh, bands at 1 k-point): 5 to 10 s each on 4 vCPUs.", "Our DFT code, r²SCAN+SOC single point with band energies (22 atoms, 3×3×3 k-mesh, with a search for the band edges over many further k-points): 9 s on 16 vCPUs (AMD EPYC)."]}}